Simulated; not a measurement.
{"formula": "KCu3Te2", "space_group": "C2/m", "property": "refractive index and optical absorption", "method": {"name": "r²SCAN by independent particles, moved to HSE06's gap, without excitons, local fields, phonons or spin–orbit coupling", "program": "dft", "known_error": "In our tests on 54 crystals with direct gaps over 1.2 eV, it missed the refractive index measured below the gap by 3% on average, while Abbe numbers were about a quarter too high, and absorption near the edge was often only half the measured."}, "notes": ["If p, d or f levels of Te form a band edge, spin–orbit coupling mixes them, which can shrink the spread between polarisations.", "The onsets share the error of HSE06's gap. In our tests on 80 compounds of Cu or Ag, HSE06 missed the measured gap by 0.35 eV on average, and was usually too narrow.", "The remaining notes are on the crystal's structure and ground state.", "r²SCAN puts Cu's and Ag's filled d levels too high, so such a compound's gap is typically 0.6 to 1.1 eV too narrow, and can close."], "caution": "Some of these results are doubtful; see the notes after them.", "structure": {"cell": {"a": 16.455, "b": 4.233, "c": 8.694, "beta": 111.02}, "sites": [["K", "4i", 0.1312, 0, 0.0438], ["Cu", "4i", 0.0863, 0, 0.4147], ["Cu", "4i", 0.3004, 0, 0.5227], ["Cu", "4i", 0.4173, 0, 0.4094], ["Te", "4i", 0.2034, 0, 0.6993], ["Te", "4i", 0.4782, 0, 0.7513]], "relaxed_in": "r²SCAN", "starting_structure": "a measured one from the Crystallography Open Database"}, "values": {"refractive_index_at_long_wavelengths": 2.84, "electronic_permittivity": 8.04, "refractive_index_at_589_nm": 3.19, "refractive_index_at_589_nm_by_polarisation": {"along b": 3.14, "at 33° from c": 3.13, "at 54° from a": 3.31}, "birefringence_at_long_wavelengths": 0.204, "birefringence_at_589_nm": 0.177, "abbe_number": null, "onset_of_direct_absorption_at_1_per_μm_eV": 1.47, "onset_above_band_gap_eV": 0.11, "onset_of_direct_absorption_at_10_per_μm_eV": 2.64, "direct_absorption_at_589_nm_per_μm": 4.8, "efficiency_of_an_ideal_solar_cell_0.5_μm_thick_by_direct_absorption_percent": 29.1}, "ground_state": {"method": "r²SCAN", "program": "dft", "energy_above_hull_meV_per_atom": 20, "magnetic_order": "none"}, "notes_on_the_results": {"notes": ["Every transition is moved up by 0.48 eV, which makes the least direct gap 1.37 eV, as in HSE06. That is also its band gap, to within 0.02 eV.", "The transition across r²SCAN's least direct gap, at Γ, is allowed: its Kane energy 2|p|²/m is 1.67 eV, as a mean over polarisations.", "Some polarisation reaches 1 per μm at 1.38 eV, and at 2.10 eV all of them do, a spread of 0.72 eV. The first polarisation lies along b and the last perpendicular to the ab plane, 90° apart.", "Up to 8 eV, the mean ε₂, smoothed by 0.1 eV, has peaks of 11 at 4.3 eV and 8.3 at 6.9 eV.", "Light of 589 nm lies above the direct gap, so the index there is the real part of a complex one, which we haven't tested and which can change fast with the wavelength. The mean index rises by 0.3364 from 656 to 486 nm, for an Abbe number of 6.5, which doesn't count, since the crystal absorbs at or near those wavelengths.", "Sunlight (AM1.5G) offers 34.4 mA/cm² above the band gap of 1.36 eV, of which a film 500 nm thick on a mirror, with no reflection at its front, absorbs 29.9. With only the radiative loss of a perfect absorber with that gap, a film's efficiency would be 29.1%.", "Spin–orbit coupling, which is left out, narrows the least direct gap by 0.09 eV, and may move the onsets by as much."]}, "run_times": {"this_property": ["HSE06 single point with band energies (12 atoms, 60 k-points, bands at 5 k-points): 51 s on 16 vCPUs (AMD EPYC).", "HSE06 single point (12 atoms, 60 k-points): 93 s on 16 vCPUs (Intel Xeon 6975P-C).", "r²SCAN single point with independent-particle optics, 2 runs (12 atoms, 108 k-points): 39 s (1 k-point for the optics, 18 empty bands) and 31 min (53 empty bands, k·p interpolation between the k-points) on 4 vCPUs (AMD EPYC).", "Together these used 2.8 vCPU-hours."]}}